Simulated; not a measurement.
{"formula": "Ca2MgWO6", "space_group": "P2_1/c", "property": "barrier to an ion's migration", "of": {"ion": "Mg", "charge": 2, "mechanism": "vacancy", "path": "the easiest"}, "method": {"name": "HSE06 in a supercell, on paths from nudged elastic bands in the learned potential PET-MAD", "program": "The DFT code, with UPET 0.3.1 and ASE 3.30 for the paths", "known_error": ""}, "notes": ["The barrier is the least energy, above the lowest form of one isolated vacancy, at which the hops that were found join into an endless path. The energy to make the vacancy, its binding to other defects, and zero-point motion are left out.", "The supercell has 80 atoms and repeats every 10.8 Å, with the crystal's lattice held. The vacancy is made by removing Mg²⁺, against a uniform background charge, so no polaron goes with it. The lattice is r²SCAN's, and HSE06's own could give another barrier. The potential has no notion of charge, so its own energies may be those of another charge.", "The potential's own figures and the size corrections come from structures that the learned potential PET-MAD relaxed and DFT didn't. The potential was trained on r²SCAN, and has no notion of charge.", "Each energy has its own size correction, for the strain between the defect and its periodic copies, which the potential finds in a cell of 320 atoms. By a sum over point charges, the charge's interaction with its copies makes the barrier too high by about 2.4 eV divided by the static permittivity, which wasn't calculated.", "HSE06 samples the supercell's whole zone with one special k-point.", "Fixed settings of the search for hops, unless a run says otherwise: BFGS relaxes the defect's forms to 0.015 eV/Å or for 150 steps, whichever comes first. Each hop is first relaxed halfway along, in up to 5 of the roomiest ways past the atoms in between. Only hops that may bear on a barrier, and a few more, get a band, by one of those ways. Another way gets one only if its middle lies below that band's top, so a lower way can be missed. A band starts with 5 to 9 images between its ends, and has springs of 1 eV/Å² and the improved tangent. FIRE moves it to 0.3 eV/Å or for 25 steps, and then, with its top image climbing and looser limits for the others, to 0.04 eV/Å or for 80 steps. A band that passes a resting place is split there. A top image that hasn't settled is then moved on its own, by BFGS. A hop is given up if its ends relax to other places, if over 0.12 eV/Å is left on its top image, or if an atom jumps over 2.2 Å between images. In a larger cell BFGS relaxes each form and saddle to 0.01 eV/Å or for 110 steps, with a saddle kept from moving along its unstable mode, or along its band if none is found. It counts as lost there if its fastest atom's distance to one of its 4 nearest neighbours changes by over 0.3 Å. Any band still running 120 minutes into the search is stopped, and so is any relaxation at 180 minutes.", "Fixed settings of the denser bands in PET-MAD: up to 12 hops that still have no saddle, and may decide the easiest path or the barrier that was asked for, get such bands from two starts, and keep the lower. Those have 7 to 35 images between their ends, whatever number the run has set, and springs of 5 eV/Å². FIRE moves them whole for up to 250 steps, and only then do their top images climb, by BFGS. They are given up 220 minutes into the search, and in this potential the search's other two limits on time are 180 minutes longer than usual.", "Fixed settings of DFT's correction of a hop: it takes up to 10 quasi-Newton steps, which start from the potential's force constants and move no atom over 0.2 Å. They end once the next is predicted to change the energy by under 0.02 eV, or 0.06 after the last that is allowed, and that change is added. A saddle whose first forces reach 0.15 eV/Å (rms) is also tested by a step off it, if any step is left. HSE06 takes its own such steps after the semilocal functional's, from that one's geometry and force constants wherever it has settled the cell.", "The values leave out spin–orbit coupling.", "The remaining notes are on the crystal's structure and ground state.", "In a wide-gap oxide of Ti, V, Nb, Ta, Mo or W, the gap in r²SCAN is typically 0 to 15% below the measured edge of absorption, by our tests."], "caution": "Some of these results are doubtful; see the notes after them.", "structure": {"cell": {"a": 5.402, "b": 5.556, "c": 9.396, "beta": 124.95}, "sites": [["Ca", "4e", 0.2362, 0.0509, 0.7478], ["Mg", "2a", 0, 0, 0], ["W", "2d", 0.5, 0, 0.5], ["O", "4e", 0.17, 0.1953, 0.4563], ["O", "4e", 0.2589, 0.7162, 0.4509], ["O", "4e", 0.3483, 0.0276, 0.2595]], "relaxed_in": "r²SCAN", "starting_structure": "a measured one from the Crystallography Open Database"}, "values": {"barrier_eV": 5.53, "path_crosses_the_crystal": "in the bc plane", "hops_calculated_in_DFT": [{"between": "two Mg sites", "length_Å": 5.46, "direction": "along ⟨011⟩", "saddle_above_the_lowest_form_eV": 5.53}], "neighbours_of_the_moving_ion": {"at_the_limiting_saddle": "4 O at 1.85 to 2.04 Å and 2 Ca at 2.55 to 2.76 Å", "nearest_other_atom_there": "O at 2.66 Å", "nearest_O_there_had_they_not_moved": "1.37 to 2.60 Å", "nearest_O_when_it_is_on_its_lattice_site": "6 at 2.07 Å"}, "size_correction_in_the_barrier_eV": -0.03, "by_the_learned_potential_alone": {"barrier_eV": 5.77, "energies_along_the_limiting_hop_without_size_correction_eV": [0.0, 0.31, 2.06, 4.45, 5.8, 5.21, 4.38, 3.24, 1.3, 0.21, 0.0], "limiting_hop_bows_by_Å": 0.6}}, "ground_state": {"method": "r²SCAN", "program": "dft", "energy_above_hull_meV_per_atom": 0, "magnetic_order": "none"}, "notes_on_the_results": {"notes": ["For comparison, r²SCAN by the DFT code puts the limiting saddle 5.73 eV above the same form of the vacancy, with the same correction for the cell's size, where HSE06 has 5.53.", "On the vacancy as r²SCAN had relaxed it, HSE06 found forces of 0.29 eV/Å (rms), and took 1 step, which moved atoms by up to 0.03 Å. On the saddle as r²SCAN had relaxed it, HSE06 found forces of 0.30 eV/Å (rms), and took 1 step, which moved atoms by up to 0.06 Å.", "The potential's own barrier is rough, as any over 3 eV is, since a potential learns few cells that are so squeezed.", "In the supercell the potential has 5.80 eV for the saddle that limits its own easiest path, and on the same structures, with no atom moved, a second potential, PET-OMat, has 6.19 eV.", "The search follows a limited number of forms and hops, and can miss a lower path. Of 7 candidate hops, 1 was followed to a saddle."]}, "run_times": {"this_property": ["HSE06 single point, 6 runs: from 11 s (20 atoms, 18 k-points) to 40 s (79 atoms, 1 k-point, charged cell) on 16 vCPUs (AMD EPYC), summing to 3.1 min.", "r²SCAN single point, 6 runs: from 5 s (20 atoms, 18 k-points) to 29 s (79 atoms, 1 k-point, charged cell) on 4 vCPUs (AMD EPYC), summing to 2.1 min.", "The learned potential PET-MAD, relaxations and nudged elastic bands for a vacancy's hops, then single points of the smaller cell in PET-OMat (79 atoms, at least 1 path, minima and saddles relaxed again with 319 atoms): 23 min on 16 vCPUs (Intel Xeon).", "The learned potential PET-MAD, finite-difference Hessian to precondition DFT's steps, 2 runs (79 atoms): 1.8 to 1.9 min each on 4 vCPUs (AMD EPYC).", "Together these used 7.4 vCPU-hours."]}}